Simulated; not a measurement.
{"formula": "LiCoPdF6", "space_group": "P4_2nm", "property": "effective masses", "method": {"name": "r²SCAN+U without spin–orbit coupling or phonons, as the bare bands' conductivity masses, averaged over each edge's carriers at 300 K", "program": "The DFT code and BoltzTraP2 26.3.1"}, "notes": ["A carrier's mass is the harmonic mean over directions.", "The distance to the next band is the least at one k-point, among the states within 0.1 eV of the edge.", "The moments are held in their order, which a real crystal may have lost at 300 K. Another order, even of nearly the same energy, can halve or double a heavy mass.", "Values are capped at 50 mₑ. A heavier mass is only rough, and the interpolation's noise can make it far too light.", "These masses can depend strongly on the U, and with the same U two codes differed by a quarter in one of our tests. Real carriers in such a crystal may hop as small polarons, which are left out.", "The remaining notes are on the crystal's structure and ground state.", "r²SCAN+U can choose the wrong magnetic order, or give one to a crystal that really has none."], "caution": "Some of these results are doubtful; see the notes after them.", "values": {"electron_mass_mₑ": 3.1, "electron_masses_by_direction_mₑ": {"in the ab plane": 2.1, "along c": "over 50"}, "electron_density_of_states_mass_mₑ": 4.8, "effective_density_of_conduction_states_at_300_K_per_cm3": 2.6e+20, "distance_to_the_next_conduction_band_of_its_spin_eV": 0.0, "hole_mass_mₑ": 5.6, "hole_masses_by_direction_mₑ": {"in the ab plane": 3.7, "along c": "over 50"}, "hole_density_of_states_mass_mₑ": 16, "effective_density_of_valence_states_at_300_K_per_cm3": 1.6e+21, "distance_to_the_next_valence_band_of_its_spin_eV": 0.0}, "structure": {"cell": {"a": 4.608, "c": 9.648}, "sites": [["Li", "2a", 0, 0, 0], ["Co", "2a", 0, 0, 0.3412], ["Pd", "2a", 0, 0, 0.6724], ["F", "4c", 0.1987, 0.1987, 0.5027], ["F", "4c", 0.201, 0.201, 0.1728], ["F", "4c", 0.1991, 0.1991, 0.8415]], "relaxed_in": "r²SCAN+U (U = 2.3 eV on Co)", "starting_structure": "a calculated one from the Alexandria database"}, "ground_state": {"method": "r²SCAN+U", "program": "dft", "energy_above_hull_meV_per_atom": 18, "magnetic_order": "antiferromagnetic"}, "notes_on_the_results": {"notes": ["Electrons: 2.12 mₑ in the ab plane and 62 along c, with a harmonic mean of 3.12. Their density-of-states mass, with all bands and valleys, is 4.77 mₑ. At the edge's own wavevector, the next band of its spin lies 0.03 eV higher. Among the states within 0.1 eV of the edge, that vertical distance falls to zero.", "Holes: 3.73 mₑ in the ab plane and over 900 along c, with a harmonic mean of 5.59. Their density-of-states mass, with all bands and valleys, is 15.7 mₑ. At the edge's own wavevector, the next band of its spin lies 0.29 eV lower. Among the states within 0.1 eV of the edge, that vertical distance falls to zero.", "The gap of these bands, 0.52 eV, is well under HSE06's, 1.63, but HSE06 can overstate the gaps of such compounds, so either may be the nearer.", "The real crystal may be a metal, without these band edges.", "The magnetic cell is twice as large as the crystal's primitive cell. That folds the bands, so the next band can be the same one, brought from another wavevector.", "The remaining notes are on the crystal's structure and ground state.", "The crystal has moments on Pd, which has no U, and in our tests on such compounds the gap in r²SCAN+U was typically a third of HSE06's."], "on_the_method": {"known_error": "We have no test on magnets or on bands as narrow as its electrons' and holes', whose masses depend strongly on the functional and the U, and whose real carriers often hop as small polarons."}}, "run_times": {"this_property": ["r²SCAN+U single point with band energies, 8 runs (36 atoms, 100 k-points, spin-polarised): from 19 s (bands at 20 k-points) to 4.1 min (bands at 160 k-points) on 16 vCPUs, summing to 22 min.", "BoltzTraP2, band interpolation and Boltzmann transport (36 atoms, 12 bands, 277 irreducible k-points): 5 s on 4 vCPUs (Intel Xeon).", "Together these used 5.8 vCPU-hours."]}}